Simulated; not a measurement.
{"formula": "TlInP2Se6", "space_group": "P-1", "property": "the gap and the moments in a hybrid functional", "method": {"name": "a hybrid functional, starting from the crystal as relaxed in r²SCAN+rVV10", "program": "dft", "settings": {"hybrid": "B3LYP"}, "run_in": "B3LYP", "as_run": ["The DFT code calculated the crystal as relaxed in r²SCAN+rVV10, with no atom moved, in B3LYP, which has 20% exact exchange at every range, with parameters fitted to molecules."], "in_general": "Bands and any moments are made self-consistent in the hybrid from the ground state's magnetic order, with atoms held and without spin–orbit coupling. The less a crystal screens, the more exact exchange it needs. In our tests against 125 nonmagnetic solids' measured gaps, HSE06 was mostly nearer where PBE0 gave under 5 eV, which averaged 0.5 too wide. PBE0 was nearer above. Beyond 6.5 eV both fell short. The DFT code gives the levels and the moments, and our own scripts find the band edges among them.", "caveats": ["Spin–orbit coupling, which is left out, may narrow this gap. In our tests on 202 insulators with thallium, pooled over methods from PBE and r²SCAN to hybrids and G₀W₀, it took 0.15 eV off the gap in the median, and up to 1.0."]}, "notes": ["The DFT code calculated the crystal as relaxed in r²SCAN+rVV10, with no atom moved, in B3LYP, which has 20% exact exchange at every range, with parameters fitted to molecules."], "values": {"band_gap_by_B3LYP_in_eV": 2.49}, "structure": {"cell": {"a": 6.47, "b": 7.585, "c": 12.169, "alpha": 100.61, "beta": 93.65, "gamma": 113.3}, "sites": [["Tl", "2i", 0.185, 0.3244, 0.0385], ["In", "2i", 0.293, 0.0689, 0.5919], ["P", "2i", 0.0689, 0.6562, 0.2958], ["P", "2i", 0.1996, 0.9485, 0.2458], ["Se", "2i", 0.0545, 0.2848, 0.5383], ["Se", "2i", 0.0944, 0.9788, 0.7758], ["Se", "2i", 0.2003, 0.5556, 0.8321], ["Se", "2i", 0.3292, 0.9146, 0.0897], ["Se", "2i", 0.3585, 0.5775, 0.3152], ["Se", "2i", 0.4685, 0.1587, 0.3898]], "relaxed_in": "r²SCAN+rVV10", "starting_structure": "a measured one from the Crystallography Open Database"}, "notes_on_the_results": {"notes": ["Band gap (B3LYP): 2.49 eV, indirect, from the zone-boundary point k = (0, 0.5, 0) to a point near k = (0, −0.09, 0.4). The least direct gap is 2.68 eV, at a point near k = (−0.46, 0.35, 0.39). Spin–orbit coupling, which is left out, may narrow this gap. In our tests on 202 insulators with thallium, pooled over methods from PBE and r²SCAN to hybrids and G₀W₀, it took 0.15 eV off the gap in the median, and up to 1.0. r²SCAN+rVV10's own gap is 1.77 eV, from a point near k = (0.43, −0.39, 0.52) to a point near k = (0, −0.09, 0.4), and its least direct gap is 1.86 eV. Here k is in the reciprocal axes of the conventional cell."]}, "run_times": {"this_calculation": ["B3LYP single point with band energies (20 atoms, 18 k-points, bands at 14 k-points): 76 s on 32 vCPUs (AMD EPYC)."]}}